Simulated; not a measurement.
{"material": "amorphous Si₉₅B₅ oxynitride with 20% N", "nominal_atomic_percent": {"B": 1.79, "N": 12.85, "O": 51.38, "Si": 33.98}, "how_its_cells_were_made": "The learned potential PET-MAD-S 1.6 cooled 6 melts of about 99 atoms (starting temperature 4200 to 4500 K) at 120 K/ps, with its pressure corrected to DFT's, to 45% of their starting temperature, and then to 300 K in a few ps. VASP, in r²SCAN+rVV10 without spin, then relaxed each glass's atoms and volume at 0 K. Springs kept the hot anions from pairing. So fast a quench leaves more disorder than a real glass has, and the composition may really crystallise or unmix.", "cell": "Number 5 of 6. One cell's values scatter about the glass's.", "atoms_in_the_cell": {"B": 2, "N": 12, "O": 51, "Si": 33}, "structure": {"method": "A learned potential's quench, last relaxed in r²SCAN+rVV10 by our DFT code.", "cubic_cell_side_angstrom": 10.591, "positions_angstrom": {"B": [[1.84, 4.19, 9.45], [5.17, 0.86, 7.1]], "N": [[4.54, 0.69, 5.71], [7.93, 9.45, 9.32], [8.84, 2.08, 5.6], [0.46, 5.17, 3.5], [1.55, 3.0, 2.03], [2.55, 4.77, 8.33], [7.42, 3.96, 7.55], [4.48, 3.83, 0.94], [7.33, 1.75, 3.26], [10.58, 1.17, 3.53], [4.65, 0.34, 8.24], [4.03, 6.22, 7.06]], "O": [[6.41, 1.56, 7.05], [3.02, 5.12, 2.68], [9.8, 8.5, 2.33], [6.81, 3.74, 5.17], [6.81, 10.12, 5.5], [7.68, 7.84, 1.19], [8.23, 8.45, 6.74], [5.44, 10.25, 3.3], [2.31, 7.16, 4.05], [2.28, 4.95, 5.39], [10.3, 7.08, 7.8], [5.82, 8.13, 7.71], [7.87, 6.92, 8.78], [9.61, 5.12, 9.15], [6.8, 4.82, 10.43], [1.42, 8.57, 1.11], [4.14, 6.68, 9.91], [10.02, 7.48, 10.38], [8.87, 5.34, 5.54], [8.61, 2.94, 9.84], [0.77, 3.31, 9.39], [9.35, 3.35, 3.08], [1.63, 8.3, 6.39], [2.51, 1.79, 4.26], [1.93, 1.01, 8.4], [3.83, 8.52, 1.52], [8.69, 6.2, 3.05], [4.84, 2.79, 3.87], [6.43, 6.28, 5.95], [4.85, 8.42, 5.31], [9.77, 0.95, 8.46], [2.33, 0.31, 2.06], [9.41, 9.9, 5.05], [10.05, 10.07, 0.19], [2.15, 4.75, 0.1], [7.68, 8.34, 3.94], [6.56, 4.35, 2.54], [0.26, 9.5, 8.3], [7.34, 10.35, 1.35], [6.05, 2.57, 9.61], [5.41, 6.42, 1.47], [5.36, 1.33, 1.31], [10.11, 4.4, 0.93], [2.12, 7.52, 8.77], [3.83, 3.23, 6.28], [0.74, 0.6, 6.17], [1.24, 9.53, 4.21], [5.72, 8.64, 10.44], [10.39, 7.31, 4.85], [3.49, 1.94, 10.11], [2.93, 10.02, 10.19]], "Si": [[5.3, 9.99, 4.91], [7.52, 2.52, 6.45], [3.35, 0.61, 9.15], [3.19, 4.68, 6.7], [9.44, 6.67, 9.11], [9.03, 2.01, 3.95], [9.46, 10.18, 9.29], [7.17, 9.12, 0.31], [10.46, 8.63, 0.87], [0.97, 8.04, 7.81], [2.67, 9.6, 1.12], [1.61, 1.53, 2.91], [3.26, 6.35, 8.62], [7.36, 8.31, 8.1], [0.19, 0.04, 4.76], [5.83, 4.89, 1.18], [0.6, 0.55, 7.73], [8.4, 7.73, 2.63], [7.41, 5.01, 6.16], [5.22, 7.29, 6.44], [9.95, 3.83, 10.03], [3.9, 2.11, 5.04], [0.09, 3.94, 2.37], [6.38, 0.63, 2.35], [8.05, 9.15, 5.3], [1.24, 8.06, 4.83], [2.84, 4.08, 1.42], [6.39, 3.16, 3.63], [4.9, 2.37, 0.15], [7.21, 3.65, 9.3], [4.72, 7.57, 0.56], [9.73, 5.92, 4.28], [2.06, 5.56, 3.9]]}}, "density": {"method": "The volume that VASP's r²SCAN+rVV10 gave after the learned potential's quench.", "known_error": "It was 4% from the measured density (root mean square) in 45 oxide glasses and dense films.", "g_per_cm3": 2.7}, "thermal_conductivity": {"method": "Calculated by the harmonic theory of Allen and Feldman, in r²SCAN+rVV10 without spin, by our plane-wave PAW DFT code. That relaxed the cell's atoms again at its volume, to 0.003 eV/Å, and found its force constants by perturbation theory, at 500 eV and Γ. They were interpolated to 4×4×4 wavevectors, with the long-ranged forces of the Born charges. A mode's diffusivity sums its couplings to the others by the heat flux, and we gave that sum's delta function a Gaussian's standard deviation of 1.6 meV, which is four spacings of the lower half of the modes. The modes have Bose–Einstein statistics, and the structure is frozen at every temperature. Anharmonicity, the long free paths of sound waves, any electrons' heat and a film's interfaces are left out.", "known_error": "It usually reads low, and it failed its check on films. For about 55 bulk oxide glasses at room temperature, it gave a median 0.8 of the measured value, and 0.65 to 1.1 for eight in ten. About a quarter of those were measured as diffusivities, which we multiplied by our own heat capacities. For 19 oxide and nitride films the median was 0.8 too, but that range was 0.5 to 1.6, and it predicted the changes between one laboratory's films no better than assuming none. In–Zn and In–Ga–Zn oxides read 0.45 to 0.75, and no oxide of Hf or Zr could be checked. Other temperatures are nearly unchecked, and the cold values can be much lower still, as Si₃N₄'s was at 100 K.", "at_300_k_w_per_m_k": 1.1, "along_x_y_and_z_at_300_k_w_per_m_k": [1.1, 0.957, 1.24], "by_temperature_w_per_m_k": {"100 K": 0.479, "150 K": 0.713, "200 K": 0.882, "250 K": 1.01, "300 K": 1.1, "400 K": 1.23, "500 K": 1.31, "600 K": 1.37}}, "dielectric_response": {"method": "Perturbation theory in r²SCAN+rVV10 by our DFT code, on a shifted 2×2×2 mesh, with the ions' part from the harmonic modes at Γ. One soft mode can dominate that part in a cell.", "known_error": "These weren't themselves checked against measurements. In 356 oxide cells both constants were a median 2% above those of a method in VASP, whose static constant erred by about 25% against measured oxides. That one was 1.6 to 1.8 times too high for five of nine films with much La or Zr, and only 0.4 to 0.6 of the four highest measured constants, those of Nb₂O₅, SrTa₂O₆, LaLuO₃ and a bismuth borate.", "electronic_dielectric_constant": 2.71, "static_dielectric_constant": 5.31, "mean_born_charges_e": {"B": 2.24, "N": -2.04, "O": -1.74, "Si": 3.3}}, "run_times": ["r²SCAN+rVV10 relaxation, perturbation theory with a field and Allen–Feldman sums in our DFT code (98 atoms): 352 s on 16 vCPUs (AMD EPYC)."]}